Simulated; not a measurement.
{"formula": "Y5Al2Sb", "space_group": "I4/mcm", "property": "surface energy and work function", "of": {"face": "(1 0 1)", "termination": "half a plane of Y, with Y at 0.11 Å and Al at 0.87 Å beneath it as cut"}, "method": {"name": "r²SCAN on a slab", "program": "dft", "known_error": "In our r²SCAN tests on four faces of Fe and Ni, work functions were 0.25 to 1.0 eV too low, and Fe's mean surface energy matched measurement; other magnets' are untested."}, "notes": ["The slab was started in the crystal's magnetic order, and no other was tried at the face.", "The surface stress is rough: in our test on one face of a metal, it went from 0.8 to 1.9 N/m with the mesh and the thickness.", "The cut leaves half of one plane on each side, and a face that ends in a whole plane can have very different values.", "The cut breaks 19.0 Y–Y (3.45 to 3.85 Å), 9.5 Y–Al (3.07 to 3.15 Å), 7.9 Y–Sb (3.31 to 3.41 Å) and 1.6 Al–Al (2.85 Å) bonds per nm², for the two new faces together.", "The slab is bare and stoichiometric. A learned potential (PET-OMat) chose its cut and starting positions, from which r²SCAN relaxed it. A reconstruction may have been missed, and no other thickness was tried.", "The values leave out spin–orbit coupling."], "caution": "The crystal's structure or ground state is in some doubt; see the notes after the results.", "values": {"surface_energy_J_per_m2": 1.18, "work_function_eV": 2.91, "tensile_surface_stress_averaged_over_directions_N_per_m": 0.7, "outer_atoms_move_out_from_slab_middle_A": {"Y": -0.22}}, "structure": {"cell": {"a": 7.991, "c": 13.643}, "sites": [["Y", "4c", 0, 0, 0], ["Y", "16l", 0.163, 0.663, 0.1463], ["Al", "8h", 0.3738, 0.8738, 0], ["Sb", "4a", 0, 0, 0.25]], "relaxed_in": "r²SCAN", "starting_structure": "a calculated one from the Alexandria database", "slab": {"atoms": 64, "thickness_A": 13.8, "surface_cell": {"a": 8.86, "b": 14.36, "gamma": 96.6}}}, "ground_state": {"method": "r²SCAN", "program": "dft", "energy_above_hull_meV_per_atom": 21, "magnetic_order": "ferromagnetic", "kind_of_order_is_decided_in_this_method": false}, "notes_on_the_results": {"notes": ["Another cut of this face gives 1.19 J/m², as the mean of its two sides.", "The remaining notes are on the crystal's structure and ground state.", "The crystal lies 21 meV per atom above another structure of this formula, one from our own calculations in space group Cmcm.", "The magnetic order is undecided, since the lowest states are too close to rank with confidence. DFT often gives a metal weak moments that the real one lacks, so this one's may not be real."]}, "run_times": {"this_property": ["The learned potential PET-OMat, first guess at the structure, which DFT may not use (16 atoms): 6 s on 4 vCPUs (Intel Xeon).", "The learned potential PET-OMat, screening and relaxations of candidate slabs, 3 runs (at most 96 atoms): from 47 s (1 face) to 3.2 min (13 faces) on 16 vCPUs (Intel Xeon), summing to 4.9 min.", "r²SCAN relaxation in a fixed cell, 6 runs (spin-polarised, cell with vacuum): from 96 s (32 atoms, 25 k-points, 5 steps) to 9.5 min (64 atoms, 15 k-points, 6 steps) on 16 vCPUs, summing to 31 min.", "r²SCAN single point, 12 runs (spin-polarised): from 78 s (16 atoms, 490 k-points) to 11 min (64 atoms, 28 k-points, cell with vacuum) on 16 vCPUs, summing to 64 min.", "Together these used 27 vCPU-hours.", "These runs were for 6 cuts of its faces together."]}}